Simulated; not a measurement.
{"formula": "KNiPuSe3", "space_group": "P2_1/m", "property": "altermagnetism and spin splitting", "method": {"name": "r²SCAN+rVV10", "program": "dft", "known_error": "Its classing of a given order agreed with a second analysis for all 137 antiferromagnets in our tests, so it is as sure as the calculated order and structure."}, "notes": ["These values belong to the calculated collinear order, which may well not be the real one, and another order would have others.", "In the calculated order, spins are parallel out to 2.73 Å, and opposed in all of the Ni–Pu pairs at 3.43 Å and in none of the Ni–Ni pairs at 4.11 Å. The real crystal's pattern can be another.", "The values leave out spin–orbit coupling.", "The remaining notes are on the crystal's structure and ground state.", "A partly filled 5f shell has several states in r²SCAN, and a calculation can end in one that is up to 0.1 eV per atom above the lowest, with another gap and another ranking of the magnetic orders.", "The moments on plutonium are the spins alone, without the orbital moment, which opposes the spin and is usually as large or larger. The real moments on plutonium, and their order, may be quite different, or they may vanish. With five 5f electrons plutonium's real moment is about 1 μB at most, and with six it is zero, so a larger spin here doesn't mean a larger real moment.", "r²SCAN puts the filled 5f levels of plutonium too high and the empty ones too low, which can close a gap.", "Without a U, r²SCAN+rVV10 can turn an insulating sulfide or selenide with moments into a metal, as r²SCAN did GaV₄S₈ in our tests, though most such metals had no gap in HSE06 either.", "r²SCAN+rVV10 can give a metal moments that are too large, or that the real one lacks, and can choose the wrong order."], "caution": "The crystal's structure or ground state is in some doubt; see the notes after the results.", "structure": {"cell": {"a": 8.966, "b": 4.111, "c": 9.266, "beta": 106.48}, "sites": [["K", "2e", 0.1944, 0.25, 0.234], ["Ni", "2e", 0.0783, 0.25, 0.5853], ["Pu", "2e", 0.6754, 0.25, 0.1578], ["Se", "2e", 0.1109, 0.25, 0.8528], ["Se", "2e", 0.5468, 0.25, 0.8346], ["Se", "2e", 0.8056, 0.25, 0.4756]], "relaxed_in": "r²SCAN+rVV10", "starting_structure": "a calculated one from the Alexandria database"}, "values": {"is_altermagnet": false, "largest_spin_moment_within_a_sphere_μB": 4.51}, "ground_state": {"method": "r²SCAN+rVV10", "program": "dft", "energy_above_hull_meV_per_atom": 63, "magnetic_order": "antiferromagnetic", "kind_of_order_is_decided_in_this_method": false}, "notes_on_the_results": {"notes": ["It isn't an altermagnet, since a translation takes one spin's atoms to the other's, which makes the two spins' bands the same at every k-point. None of the orders that were searched is one.", "The remaining notes are on the crystal's structure and ground state.", "The magnetic order is undecided, since the lowest states are too close to rank with confidence."]}}